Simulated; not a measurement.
{"formula": "CsMgCl3", "space_group": "P6_3/mmc", "property": "refractive index and optical absorption", "method": {"name": "r²SCAN+rVV10 by independent particles, moved to HSE06's gap, without excitons, local fields, phonons or spin–orbit coupling", "program": "dft", "known_error": "In our tests on 54 crystals with direct gaps over 1.2 eV, it missed the refractive index measured below the gap by 3% on average, while Abbe numbers were about a quarter too high, and absorption near the edge was often only half the measured."}, "notes": ["The onsets rest on HSE06's gap, which is too narrow in such halides, and leave out excitons, which lower a real edge and so take back part of that error. In our tests on five, that gap lay from 1.5 eV under the measured edge of absorption to 0.3 above it.", "The remaining notes are on the crystal's structure and ground state.", "The gap of a halide in r²SCAN+rVV10 is typically 25 to 35% too narrow, by our tests."], "structure": {"cell": {"a": 7.188, "c": 6.124}, "sites": [["Cs", "2c", "1/3", "2/3", 0.25], ["Mg", "2a", 0, 0, 0], ["Cl", "6h", 0.842, 0.684, 0.25]], "relaxed_in": "r²SCAN+rVV10", "starting_structure": "a calculated one from the Materials Project"}, "values": {"refractive_index_at_long_wavelengths": 1.68, "electronic_permittivity": 2.82, "refractive_index_at_589_nm": 1.7, "birefringence_at_long_wavelengths": 0.003, "birefringence_at_589_nm": 0.003, "abbe_number": 53, "onset_of_direct_absorption_at_1_per_μm_eV": 7.05, "onset_above_band_gap_eV": 0.24, "onset_of_direct_absorption_at_10_per_μm_eV": 7.79, "direct_absorption_at_589_nm_per_μm": 0, "efficiency_of_an_ideal_solar_cell_0.5_μm_thick_by_direct_absorption_percent": 0.0}, "ground_state": {"method": "r²SCAN+rVV10", "program": "dft", "energy_above_hull_meV_per_atom": 0, "magnetic_order": "none"}, "notes_on_the_results": {"notes": ["Every transition is moved up by 0.66 eV, which makes the least direct gap 6.80 eV, as in HSE06. That is also its band gap.", "The transition across r²SCAN+rVV10's least direct gap, at Γ, is forbidden or nearly so: its Kane energy 2|p|²/m is under 0.01 eV. The first transition at that point whose mean Kane energy is 1 eV or more lies 0.22 eV higher.", "Some polarisation reaches 1 per μm at 7.03 eV, and at 7.23 eV all of them do, a spread of 0.19 eV. By axis, it is first reached at 7.03 eV across c and 7.23 eV along c.", "Up to 14 eV, the mean ε₂, smoothed, has peaks of 4.2 at 9.1 eV, 4.8 at 10.1 eV and 4.5 at 11.2 eV."]}, "run_times": {"this_property": ["HSE06 single point with band energies (10 atoms, 3×3×3 k-mesh, bands at 4 k-points): 20 s on 16 vCPUs (AMD EPYC).", "r²SCAN+rVV10 single point with independent-particle optics, 2 runs (10 atoms, 80 k-points): 34 s (1 k-point for the optics, 31 empty bands) and 3.3 min (54 empty bands) on 4 vCPUs.", "Together these used 21 vCPU-minutes."]}}